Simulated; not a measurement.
{"formula": "LiNbO2", "space_group": "P6_3/mmc", "property": "core-level shift in X-ray photoemission", "of": {"line": "Nb 3d", "reference": "niobium, in space group 229"}, "method": {"name": "r²SCAN without spin–orbit coupling, with a core electron taken out of one atom in a supercell of 72 atoms, and the valence electrons relaxed (ΔSCF). Our own script subtracts the reference crystal's result", "program": "VASP 6.6.1, with our DFT code and pydefect 0.10.1 for a charged supercell's images", "known_error": "In our tests on 16 lines of oxides with a gap, 11 shifts were 0.4 to 1.5 eV above the measured ones, by 1.1 on average, and the others, which were Ti's and those of the narrow-gap Bi₂O₂Se, were up to 0.8 below them."}, "notes": ["The hole leaves the supercell charged. The screening part includes a correction of +0.23 eV for its periodic images, with the electrons' permittivity of 3.6 to 10.6 that our DFT code gives in r²SCAN.", "Counted from the valence band's top, as the known error's measurements of such crystals are too, a shift tells as much of that top as of the atom's charge. Counted from the Fermi level, as most spectra are, the line would lie higher by up to that top's real distance from the conduction band. The top is r²SCAN's, whose error differs between kinds of state, so a small shift between two crystals with unlike tops may be the functional's.", "A positive shift is a higher binding energy than the reference's. The initial-state part is from the level's depth in the ground state, and the screening part is positive where the hole is screened less well than in the reference. Satellites, vibrations and surfaces are left out.", "The level's depth is from the crystal's own cell, and the screening part from two runs of the supercell with the same settings, with the hole and without. There the hole's atom is a species of its own, and the others may have softer PAW files.", "The reference was calculated at its measured structure.", "The remaining notes are on the crystal's structure and ground state.", "The gap in r²SCAN is typically 20 to 30% too narrow, by our tests."], "values": {"binding_energy_from_the_valence_band_top_eV": 204.61, "binding_energy_shift_eV": 2.31, "initial_state_part_eV": 1.54, "screening_part_eV": 0.77, "counted_from": "the valence band's top", "reference_counted_from": "the Fermi level"}, "structure": {"cell": {"a": 2.903, "c": 10.436}, "sites": [["Li", "2a", 0, 0, 0], ["Nb", "2c", "1/3", "2/3", 0.25], ["O", "4f", "1/3", "2/3", 0.6232]], "relaxed_in": "r²SCAN", "starting_structure": "a measured one from the Crystallography Open Database"}, "ground_state": {"method": "r²SCAN", "program": "our DFT code", "energy_above_hull_meV_per_atom": 0, "magnetic_order": "none"}, "run_times": {"this_property": ["Our DFT code, r²SCAN DFPT permittivity and Born charges with their ground state (8 atoms, 300 k-points, 300-point k-mesh for the density and further k-points of its own for the field's response): 17 s on 4 vCPUs (AMD EPYC).", "pydefect, image-charge correction: 2 s on 4 vCPUs (AMD EPYC).", "Its runs, timed or not, include those on its reference."]}}